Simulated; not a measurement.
{"formula": "Ag5(PO4)Te", "space_group": "P4/nmm", "property": "electric field gradients and quadrupole couplings", "method": {"name": "r²SCAN", "program": "dft", "known_error": "In our tests on 74 crystals, 83 quadrupole couplings of various elements lay typically 10% from the measured ones, and within 25% four times in five, though small ones can be far off."}, "notes": ["The gradients are for atoms at rest. Vzz is the tensor's principal value of largest size. A coupling is the size of eQVzz/h, for the isotope's tabulated quadrupole moment Q (Stone, IAEA, INDC(NDS)-0833, 2021). A site's number counts its element's sites in the structure's order.", "Spin–orbit coupling is left out, which can move the gradients at and beside Te. In our tests it moved some heavy elements' by next to nothing, and Bi's in Bi₂Se₃ by over half.", "The remaining notes are on the crystal's structure and ground state.", "r²SCAN puts Cu's and Ag's filled d levels too high, so such a compound's gap is typically 0.8 to 1.5 eV too narrow, and can close."], "values": {"sites": {"Ag1": {"Vzz_1e21_V_per_m2": 3.9, "asymmetry": 0.0}, "Ag2": {"Vzz_1e21_V_per_m2": 8.28, "asymmetry": 0.67}, "P": {"Vzz_1e21_V_per_m2": 0.154, "asymmetry": 0.0}, "O": {"Vzz_1e21_V_per_m2": 7.52, "asymmetry": 0.12, "Vzz_axis": "towards a neighbouring P", "isotope": "17O", "quadrupole_coupling_size_MHz": 4.66, "highest_NQR_line_MHz": 1.39}, "Te": {"Vzz_1e21_V_per_m2": 12.3, "asymmetry": 0.0}}}, "structure": {"origin_choice": 2, "cell": {"a": 6.986, "c": 7.387}, "sites": [["Ag", "2c", 0.25, 0.25, 0.0347], ["Ag", "8j", 0.0283, 0.0283, 0.2982], ["P", "2a", 0.75, 0.25, 0], ["O", "8i", 0.25, 0.5673, 0.8807], ["Te", "2c", 0.25, 0.25, 0.5112]], "relaxed_in": "r²SCAN", "starting_structure": "a calculated one from the Materials Project"}, "ground_state": {"method": "r²SCAN", "program": "dft", "energy_above_hull_meV_per_atom": 0, "magnetic_order": "none"}, "notes_on_the_results": {"notes": ["Among the atoms of O, Vzz lies along 4 different directions.", "By Löwdin's projections, O's p orbital along the axis of Vzz holds 1.58 electrons, and the two across it 1.78 each on average. These counts move charge from anions to cations, so they compare only between sites with like neighbours, and to about 0.03 electron. In our tests such counts followed large changes of a gradient, but not always those of about 10%."]}, "run_times": {"this_property": ["r²SCAN single point with electric field gradients (22 atoms, 108 k-points): 37 s on 4 vCPUs (AMD EPYC).", "r²SCAN single point (22 atoms, 108 k-points): 55 s on 4 vCPUs (AMD EPYC).", "Together these used 6.1 vCPU-minutes."]}}